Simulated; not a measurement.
{"formula": "CaAgSbTe3", "space_group": "P2_1/m", "property": "point defect", "of": {"defect": "Sb vacancy"}, "method": {"name": "r²SCAN+rVV10 supercell at one k-point, searched from several starting structures in PBEsol, corrected for its size, and set against HSE06's band edges", "program": "VASP 6.6.1, with our DFT code for the band edges and the permittivity, and pydefect 0.10.1 for the correction"}, "notes": ["Charges from +1 to −3 were calculated, in a supercell of 48 atoms whose images lie 11.6 Å apart. There, at one mean-value k-point, away from Γ, VASP relaxed 32 defect structures with PBEsol, and then, with r²SCAN+rVV10, the best at each charge that the defect held. A relaxation stops, often at its first step in the second functional, once it is predicted to gain under 4 meV more in the first or 8 meV in the second, and that gain is counted. One that runs out of steps may have up to 50 meV left. The size correction (after Kumagai and Oba) uses a static permittivity of 28 to 100 by axis.", "At a charge of −1 or above, the vacancy's holes can bond the anions around it in many ways. So further starting structures brought those anions together, or moved one towards the empty site. The most promising new structures, if any, were also relaxed in r²SCAN+rVV10, and count where it finds them clearly lower. A still lower one isn't ruled out.", "The remaining notes are on the crystal's structure and ground state.", "r²SCAN+rVV10 puts Cu's and Ag's filled d levels too high, so such a compound's gap is typically 0.6 to 1.1 eV too narrow, and can close.", "With spin–orbit coupling a gap in r²SCAN+rVV10 is usually too narrow, so it needn't be nearer the real one than the gap without."], "caution": "Some of these results are doubtful; see the notes after them.", "values": {"host_band_gap_eV": 1.22, "stable_charges": [1, -3], "further_charges_may_be_stable": true, "transition_levels": [{"charges": "+1/-3", "above_valence_band_eV": 0.13, "below_conduction_band_eV": 1.09}], "formation_energy_with_fermi_level_at_valence_band_top_eV": {"+1": 1.45, "-1": 1.84, "-3": 1.97}, "formation_energy_with_fermi_level_in_mid_gap_eV": 0.14, "growth_for_these_energies": {"favours_the_defect": "most", "chemical_potentials_from_elements_at_0_K_eV": {"Sb": -0.14}, "in_equilibrium_with": ["the phases into which the crystal would decompose, in its place", "solid Ag₂Te from the Materials Project", "solid Sb₂Te₃ from the Materials Project", "solid AgSb₆Te₁₀ (structure by analogy)"]}, "opposite_growth": {"chemical_potentials_from_elements_at_0_K_eV": {"Sb": -0.02}, "in_equilibrium_with": ["the phases into which the crystal would decompose, in its place", "solid Sb₂Te₃ from the Materials Project", "solid Sb₈Te₉"], "adds_to_formation_energy_eV": 0.13}}, "structure": {"cell": {"a": 8.771, "b": 4.334, "c": 9.632, "beta": 102}, "sites": [["Ag", "2e", 0.0758, 0.25, 0.0797], ["Ca", "2e", 0.1802, 0.25, 0.7575], ["Sb", "2e", 0.6698, 0.25, 0.6532], ["Te", "2e", 0.0972, 0.25, 0.3831], ["Te", "2e", 0.5792, 0.25, 0.3379], ["Te", "2e", 0.7372, 0.25, 0.9901]], "relaxed_in": "r²SCAN+rVV10", "starting_structure": "a calculated one from the Alexandria database"}, "ground_state": {"method": "r²SCAN+rVV10", "program": "our DFT code", "energy_above_hull_meV_per_atom": 73, "magnetic_order": "none"}, "notes_on_the_results": {"notes": ["Aligned by the mean electrostatic potential, HSE06's valence-band top lies 0.26 eV below r²SCAN+rVV10's, and its conduction-band bottom 0.06 eV above r²SCAN+rVV10's, whose gap is 0.90 eV with the supercell's settings. These values leave out spin–orbit coupling, which narrows the ground state's gap by 0.22 eV. Unless it is said below, a deep level stays put while those edges move, so its depth changes by that edge's shift.", "The level (+1/−3) takes more than one electron at once (negative U), and there the charge 0 lies 0.25 eV higher by a hydrogen-like estimate, −1 lies 0.13 eV higher and −2 lies 0.10 eV higher by a hydrogen-like estimate.", "At a charge of −3, its 6 nearest Te (at first 2.97 to 3.18 Å away) move by up to 0.1 Å outwards and 0.4 Å inwards. At a charge of +1, one Te atom nearby moves 2.5 Å, into the empty site, and then has 4 Te at 2.94 to 3.24 Å.", "At a charge of −1 it or the atoms near it can rearrange, but the best such structure that was found misses being stable by 0.13 eV where it comes nearest: its 6 nearest Te (at first 2.97 to 3.18 Å away) move by up to 0.1 Å outwards and 0.5 Å inwards, and two Te have formed a bond of 2.89 Å.", "These energies put the crystal 73 meV per atom above its competing phases of other formulas, so it is taken as level with them, which narrows the chemical potentials' range or fixes them.", "With the Fermi level at the conduction-band bottom, Ca on Sb's site and a distant vacancy of Ca together cost 0.7 eV less, so there this vacancy may turn into such a pair.", "With the Fermi level less than 0.56 eV below the conduction-band bottom its energy is below zero, so it would form until it had pushed the Fermi level back. No growth is in equilibrium with so unstable a crystal. Its own atoms' chemical potentials are on average 0.07 eV higher than those that are used, and one element's may be many times that, which would shift the formation energies, but not the levels.", "At a charge of +1 it has in effect become Te on Sb's site beside a vacancy of Te. No barrier to that change was calculated, so a plain vacancy may persist, with other levels. Only the nearest neighbours are listed, so longer bonds may be left out."], "on_the_method": {"known_error": "This sort of defect wasn't checked systematically, but donors' levels deeper than 0.1 eV were 0.4 eV from measured ones on average, and anion vacancies' 0.6 eV; formation energies were 0.5 eV off for Schottky and Frenkel pairs, nearly all in halides, and a like calculation of neutral oxygen vacancies was 0.8 eV off."}}, "run_times": {"this_property": ["Our DFT code, r²SCAN single point, 2 runs (12 atoms): 12 s (30 k-points) and 23 s (120 k-points) on 4 vCPUs (AMD EPYC).", "Our DFT code, r²SCAN single point with band energies (12 atoms, 72 k-points, bands at 92 k-points): 21 s on 16 vCPUs (AMD EPYC).", "Our DFT code, r²SCAN single point with band energies, 3 runs (12 atoms): from 26 s (72 k-points, bands at 21 k-points) to 33 s (70 k-points, bands at 4 k-points) on 4 vCPUs, summing to 88 s.", "Our DFT code, HSE06 single point with band energies (12 atoms, 48 k-points, bands at 4 k-points): 3.1 min on 16 vCPUs (AMD EPYC).", "Our DFT code, HSE06 single point (12 atoms, 48 k-points): 1.9 min on 16 vCPUs (AMD EPYC).", "Our DFT code, r²SCAN DFPT Γ-point phonons, permittivity and Born charges with their ground state (12 atoms, 72 k-points, 216-point k-mesh for the density and further k-points of its own for the field's response): 8.4 min on 16 vCPUs (Intel Xeon).", "pydefect, finite-size charge corrections, 37 runs: 2 to 4 s each on 4 vCPUs, summing to 93 s.", "Its runs, timed or not, include those on the perfect crystal, and any on an element, but not those behind its hull of competing phases."]}}